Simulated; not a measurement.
{"material": "amorphous ZrSiO₄", "defect": "C in place of Si", "method": "These results are calculated by density functional theory, in the hybrid HSE06 unless a key names another functional. The film is modelled by 6 periodic cells, with no surface, which were chosen from 8 for a low energy, a wide gap and few dangling bonds. First the learned potential PET-MAD-S 1.6 quenched them from the melt at about 70 K/ps, with springs to keep hot anions from pairing. r²SCAN then aged each by keeping whichever of over 100 local disturbances lowered it, and r²SCAN+rVV10 relaxed it to zero stress. Plain r²SCAN then relaxed its atoms once more. Each site is a random Si atom of a cell. The film only relaxes about the defect, and isn't melted or annealed with it, so an impurity that was there during growth may be bonded otherwise. Our plane-wave PAW DFT code relaxed each charge at fixed volume and spin, first in r²SCAN (500 eV) from distorted starts and from the neighbouring charges' structures, and then in HSE06 (450 eV) from the best of those, at Γ. Spin–orbit coupling and zero-point motion are left out. Charged cells have Kumagai and Oba's correction, and vertical levels that of Gake et al., both in our own code, with the film's dielectric constants from perturbation theory in r²SCAN, at Γ in one to three of its cells.", "known_error": "In our tests, mostly on vacancies, H and main-group guests in oxides and nitrides, a site's thermodynamic level in HSE06 moved by 0.05 eV in VASP at the same structures (root mean square), by 0.2 in a cell four times as large, and by 0.2 with 60% more starts, which moved a mean of six sites by 0.1. Most hardly moved, and a few by 1 eV or more. Those starts moved HSE06's vertical levels by 0.4 eV, and formation energies in both HSE06 and r²SCAN by 0.2, apart from two sites in Si₃N₄. Where we compared them, HSE06's gaps of such cells lay from about 1.5 eV under measured ones (SiO₂ and AlN) to about 1 over (Nb₂O₅), so whether a level near an edge is in a real film's gap isn't settled.", "check_against_measurements": "In HSE06, eleven vertical levels in amorphous oxides were 0.9 eV from measured absorption, photoemission and detrapping energies (root mean square), which misses our bar of 0.6, though an absorption also has the attraction that these leave out. The error in a change was 1.2 eV, against 2.1 for predicting none. HSE06's thermodynamic levels in two silicate glasses failed against redox potentials in melts: under 80% of pairs were in order, and changes were worse than predicting none. A melt compensates each charge and these cells don't, and the errors follow the defect's charge, by about 1 eV for each unit.", "definitions": "A level is the Fermi level at which two relaxed charges are equal in energy, whatever barrier lies between them. A vertical level keeps the atoms of its first charge, and has no attraction between electron and hole. Each method's edges are its own highest filled and lowest empty levels of the same cell with nothing added. They can be tail states, and they and the film's own traps can lie on the miscoordinated atoms that a fast quench leaves. U is the level at which a charge gains an electron less that at which it loses one. It is given only at sites where every carrier is on or beside the defect, and the spin on the C changes in both steps with no bond between anions made or broken, so its mean needn't be the difference of the mean levels. A carrier counts as spread if under about half of it lies in a sphere of 15 atoms' volume. So small a cell can't hold a shallow, hydrogen-like state. A state with no unpaired electron is spin-restricted. Each method has its own state of each charge, which is the lowest that it found, except that one with a spread carrier has to be 0.7 eV lower to count, and one with a carrier trapped elsewhere 0.5 eV. Charges that weren't tried can be lower, as the film itself can trap further carriers. A bond is any contact within 0.45 Å of the covalent radii's sum that no third atom bridges at over 80°. Formation energies have the Fermi level at the method's own valence edge, and exchange atoms with graphite and Si. They leave out what the glass itself gained, where undoing the defect shows a gain. If the C held all the change, its formal valence would be the charge plus 4. An atom's spin or share is that in its Voronoi cell.", "charges_tried": ["+1", "0", "−1", "−2"], "site": "4 of 6", "place_angstrom": [9.07, 8.97, 9.78], "bonds_of_the_Si_that_was_there_in_r2scan": "O at 1.61, O at 1.61, O at 1.63, O at 1.63 Å", "the_host_cells_atoms_by_number_of_bonds_in_r2scan": {"O": {"2": 33, "3": 35, "4": 4}, "Si": {"4": 17, "5": 1}, "Zr": {"6": 12, "7": 6}}, "structure_before_relaxing_made_from_the_r2scan_host": {"lattice_angstrom": [[10.846, 0.21, 0.172], [0.213, 11.21, -0.001], [0.174, 0.002, 11.579]], "positions_angstrom": {"O1": [8.57, 2.97, 5.72], "O2": [5.64, 5.41, 5.76], "O3": [2.3, 5.78, 4.35], "O4": [2.47, 7.05, 11.01], "O5": [10.62, 5.9, 10.34], "O6": [0.46, 8.0, 5.78], "O7": [3.17, 10.49, 6.96], "O8": [10.67, 8.79, 9.89], "O9": [7.76, 0.84, 7.7], "O10": [6.37, 3.26, 7.26], "O11": [8.54, 9.72, 11.1], "O12": [6.51, 10.5, 3.13], "O13": [4.88, 1.15, 6.89], "O14": [5.99, 8.44, 1.15], "O15": [8.59, 6.03, 6.88], "O16": [7.96, 0.76, 4.34], "O17": [9.35, 3.87, 8.25], "O18": [7.89, 5.31, 4.38], "O19": [8.63, 9.18, 2.43], "O20": [5.11, 4.96, 3.17], "O21": [10.16, 7.31, 1.25], "O22": [7.58, 3.14, 3.2], "O23": [6.12, 10.3, 8.49], "O24": [3.49, 7.21, 6.15], "O25": [8.72, 9.7, 8.37], "O26": [3.63, 1.15, 0.22], "O27": [5.93, 10.76, 11.04], "O28": [5.2, 2.65, 4.39], "O29": [7.35, 4.81, 9.73], "O30": [5.32, 3.8, 11.09], "O31": [1.43, 4.14, 6.66], "O32": [4.11, 11.25, 4.72], "O33": [5.93, 7.72, 7.25], "O34": [2.47, 8.64, 8.59], "O35": [10.5, 1.64, 6.96], "O36": [5.76, 6.27, 11.53], "O37": [3.07, 11.15, 2.49], "O38": [9.95, 3.52, 11.6], "O39": [9.89, 1.64, 9.59], "O40": [2.86, 3.35, 3.25], "O41": [3.73, 10.82, 9.44], "O42": [1.37, 2.34, 8.55], "O43": [0.93, -0.23, 8.57], "O44": [7.2, 9.99, 6.17], "O45": [10.65, 5.83, 5.38], "O46": [9.45, 0.94, 0.59], "O47": [3.59, 8.78, 3.79], "O48": [9.92, 4.56, 2.79], "O49": [2.41, 6.13, 8.23], "O50": [8.32, 7.53, 9.67], "O51": [2.47, 1.77, 6.2], "O52": [6.78, 0.91, 1.2], "O53": [3.73, 3.32, 7.87], "O54": [5.7, 1.97, 9.26], "O55": [10.0, 10.4, 5.1], "O56": [10.48, 0.89, 3.0], "O57": [1.19, 0.58, 0.6], "O58": [5.08, 2.56, 1.94], "O59": [4.05, 6.93, 2.04], "O60": [4.88, 8.51, 9.91], "O61": [4.96, 5.71, 9.15], "O62": [3.18, 9.71, 0.42], "O63": [10.66, 6.79, 7.75], "O64": [10.86, 9.95, 1.33], "O65": [8.8, 7.97, 5.36], "O66": [7.84, 5.43, 1.69], "O67": [6.12, 7.45, 3.95], "O68": [1.23, 4.86, 1.47], "O69": [7.8, 2.2, 10.7], "O70": [1.63, 10.22, 4.55], "O71": [11.0, 8.53, 3.45], "O72": [11.0, 3.1, 4.73], "Si73": [10.66, 0.35, 1.49], "Si74": [2.9, 11.24, 0.87], "Si75": [9.88, 7.08, 6.23], "Si76": [3.12, 10.29, 3.84], "Si77": [0.23, 1.2, 8.3], "Si78": [0.4, 9.18, 4.62], "Si79": [2.58, 10.24, 8.44], "Si80": [10.16, 8.69, 2.05], "Si81": [5.18, 10.12, 9.76], "Si82": [7.49, 10.5, 7.68], "Si83": [3.55, 0.56, 6.19], "Si84": [9.39, 2.11, 11.12], "Si85": [8.33, 4.58, 2.99], "Si86": [2.26, 2.92, 7.33], "Si87": [5.08, 2.43, 7.86], "Si88": [4.44, 3.47, 3.1], "Si89": [5.85, 5.13, 10.37], "Zr90": [9.0, 5.82, 9.06], "Zr91": [6.68, 3.81, 5.23], "Zr92": [5.59, 1.87, 11.45], "Zr93": [1.73, 6.25, 6.35], "Zr94": [6.93, 6.95, 5.8], "Zr95": [4.05, 6.89, 4.14], "Zr96": [7.11, 10.05, 0.98], "Zr97": [1.15, 4.36, 3.39], "Zr98": [10.35, 5.33, 0.81], "Zr99": [8.01, 9.9, 4.4], "Zr100": [7.82, 2.53, 8.68], "Zr101": [4.26, 7.27, 8.21], "Zr102": [1.16, 7.15, 9.56], "Zr103": [3.88, 7.88, 0.24], "Zr104": [9.87, 1.35, 4.86], "Zr105": [10.11, 4.05, 6.37], "Zr106": [6.4, 1.32, 3.09], "Zr107": [6.13, 6.57, 1.91], "C108": [9.07, 8.97, 9.78]}}, "gap_in_hse06_ev": 5.34, "gap_in_r2scan_ev": 4.04, "levels": [{"charges": "+1/0", "above_valence_edge_in_hse06_ev": 0.72, "below_conduction_edge_in_hse06_ev": 4.62, "above_valence_edge_in_r2scan_ev": 0.1, "notes_on_hse06": ["Here a carrier lies mainly on the film's atoms beyond the defect's first neighbours at charge +1, in a trap that the film has anyway or that the defect made."]}, {"charges": "0/−1", "above_valence_edge_in_hse06_ev": 4.97, "below_conduction_edge_in_hse06_ev": 0.37, "above_valence_edge_in_r2scan_ev": 4.04, "notes_on_hse06": ["Here a carrier lies mainly on the film's atoms beyond the defect's first neighbours at charge −1, in a trap that the film has anyway or that the defect made."]}, {"charges": "−1/−2", "above_valence_edge_in_hse06_ev": 4.91, "below_conduction_edge_in_hse06_ev": 0.43, "above_valence_edge_in_r2scan_ev": 3.76, "notes_on_hse06": ["Here a carrier lies mainly on the film's atoms beyond the defect's first neighbours at charge −1, in a trap that the film has anyway or that the defect made."]}, {"charges": "0/−2", "above_valence_edge_in_hse06_ev": 4.94, "below_conduction_edge_in_hse06_ev": 0.4, "above_valence_edge_in_r2scan_ev": 3.9}], "vertical_levels": [{"from_charge": "−2", "to_charge": "−1", "above_valence_edge_in_hse06_ev": 0.72, "below_conduction_edge_in_hse06_ev": 4.62}], "states_in_hse06": [{"charge": "+1", "unpaired_electrons": 1, "carriers": "some trapped elsewhere in the film", "lowest_of_the_charges_tried_at_fermi_levels": "below 0.72 eV", "formation_energy_in_r2scan_ev": 4.12, "correction_included_in_hse06_ev": 0.1, "bonds_of_the_added_C": "O at 1.27, O at 1.27, O at 1.28 Å", "atoms_with_most_spin": [{"atom": "O59", "spin": 0.78, "from_the_added_atom_angstrom": 6.4, "bonds": "Zr at 2.20, Zr at 2.20, Zr at 2.31 Å"}, {"atom": "O47", "spin": 0.17, "from_the_added_atom_angstrom": 7.3, "bonds": "Si at 1.60, Zr at 2.01 Å"}], "other_minima": [{"uncorrected_energy_over_this_in_hse06_ev": 0.71, "unpaired_electrons": 1, "carriers": "on or beside the defect"}], "unpaired_electrons_tried_in_either_method": [1], "starts": {"HSE06": 3, "r²SCAN": 12}, "largest_force_ev_per_angstrom": 0.028, "relaxed_positions_of_atoms_that_moved_over_0.15_angstrom": {"O1": [8.67, 2.85, 5.74], "O6": [0.25, 8.12, 5.87], "O8": [10.47, 8.83, 10.19], "O9": [8.1, 0.54, 7.82], "O10": [6.51, 3.07, 7.27], "O11": [8.69, 9.59, 11.24], "O15": [8.36, 6.66, 7.27], "O17": [9.19, 4.03, 8.2], "O18": [7.96, 5.26, 4.59], "O20": [4.88, 5.07, 3.04], "O23": [6.56, 9.95, 8.59], "O24": [3.23, 7.2, 6.17], "O25": [8.99, 9.23, 7.65], "O29": [7.3, 5.23, 9.99], "O30": [5.31, 3.72, 10.87], "O31": [1.55, 4.13, 6.8], "O33": [5.63, 7.71, 6.95], "O35": [10.63, 1.72, 7.11], "O36": [5.38, 6.17, 11.7], "O37": [3.08, 11.01, 2.42], "O39": [10.02, 1.77, 9.64], "O41": [4.02, 10.78, 9.25], "O42": [1.57, 2.36, 8.69], "O43": [1.08, -0.18, 8.75], "O44": [7.07, 10.17, 6.07], "O45": [10.76, 5.48, 5.45], "O49": [2.24, 6.2, 8.24], "O50": [8.53, 7.74, 10.07], "O53": [3.92, 3.23, 7.95], "O54": [5.9, 1.73, 9.21], "O59": [3.8, 7.14, 2.17], "O62": [3.14, 9.71, 0.26], "O63": [10.59, 7.02, 7.9], "O65": [8.64, 8.1, 5.34], "O66": [7.74, 5.57, 1.9], "O69": [7.89, 2.31, 10.63], "O72": [11.09, 2.94, 4.72], "Si75": [9.51, 7.91, 6.82], "Si77": [0.41, 1.25, 8.42], "Si81": [5.39, 10.0, 9.68], "Si82": [7.73, 10.26, 7.54], "Si85": [8.35, 4.67, 3.11], "Si86": [2.42, 2.93, 7.44], "Si87": [5.21, 2.26, 7.86], "Si89": [5.72, 5.2, 10.4], "Zr93": [1.43, 6.25, 6.35], "Zr95": [3.99, 6.81, 4.34], "Zr100": [8.0, 2.3, 8.6], "Zr101": [4.12, 7.25, 8.14], "Zr105": [10.31, 3.84, 6.43], "C108": [9.24, 8.71, 10.49]}}, {"charge": "0", "unpaired_electrons": 0, "lowest_of_the_charges_tried_at_fermi_levels": "above 0.72 eV and below 4.94 eV", "formation_energy_in_r2scan_ev": 4.21, "bonds_of_the_added_C": "O at 1.27, O at 1.27, O at 1.28 Å", "unpaired_electrons_tried_in_either_method": [0], "starts": {"HSE06": 1, "r²SCAN": 11}, "largest_force_ev_per_angstrom": 0.048, "relaxed_positions_of_atoms_that_moved_over_0.15_angstrom": {"O1": [8.74, 2.81, 5.72], "O2": [5.86, 5.15, 5.99], "O3": [2.13, 5.88, 4.29], "O6": [0.26, 8.14, 5.86], "O8": [10.46, 8.8, 10.18], "O9": [8.15, 0.5, 7.87], "O10": [6.57, 2.95, 7.27], "O11": [8.68, 9.55, 11.23], "O13": [4.94, 0.97, 6.89], "O15": [8.37, 6.64, 7.25], "O17": [9.24, 4.0, 8.18], "O18": [7.94, 5.26, 4.52], "O20": [4.95, 5.01, 3.16], "O23": [6.59, 9.92, 8.64], "O24": [3.29, 7.11, 6.13], "O25": [9.0, 9.19, 7.65], "O27": [6.01, 10.62, 11.03], "O29": [7.31, 5.15, 9.89], "O30": [5.33, 3.7, 10.87], "O31": [1.62, 4.12, 6.79], "O32": [3.97, 11.34, 4.67], "O33": [5.66, 7.74, 7.01], "O35": [10.68, 1.71, 7.15], "O36": [5.46, 6.16, 11.62], "O39": [10.06, 1.76, 9.66], "O41": [4.05, 10.74, 9.24], "O42": [1.58, 2.41, 8.73], "O43": [1.15, -0.16, 8.77], "O44": [7.08, 10.18, 6.1], "O45": [10.77, 5.44, 5.46], "O47": [3.4, 8.87, 3.87], "O49": [2.24, 6.18, 8.23], "O50": [8.53, 7.69, 10.07], "O51": [2.56, 1.78, 6.36], "O53": [3.98, 3.2, 7.98], "O54": [5.92, 1.68, 9.24], "O59": [3.89, 7.07, 2.04], "O63": [10.59, 7.0, 7.86], "O65": [8.62, 8.08, 5.33], "O66": [7.71, 5.52, 1.84], "O67": [5.93, 7.34, 3.96], "O69": [7.91, 2.31, 10.64], "O70": [1.47, 10.34, 4.55], "O72": [11.13, 2.9, 4.71], "Si75": [9.5, 7.88, 6.8], "Si76": [2.96, 10.39, 3.83], "Si77": [0.46, 1.26, 8.45], "Si81": [5.4, 9.93, 9.71], "Si82": [7.74, 10.23, 7.57], "Si86": [2.47, 2.94, 7.48], "Si87": [5.25, 2.21, 7.88], "Zr91": [6.85, 3.65, 5.29], "Zr93": [1.46, 6.24, 6.32], "Zr95": [3.83, 6.99, 4.1], "Zr98": [10.5, 5.36, 0.84], "Zr100": [8.04, 2.27, 8.61], "Zr101": [4.14, 7.22, 8.12], "Zr104": [9.88, 1.29, 4.72], "Zr105": [10.38, 3.79, 6.43], "Zr107": [5.96, 6.51, 1.96], "C108": [9.23, 8.67, 10.48]}}, {"charge": "−1", "unpaired_electrons": 1, "carriers": "some trapped elsewhere in the film", "formation_energy_in_r2scan_ev": 8.25, "correction_included_in_hse06_ev": 0.21, "bonds_of_the_added_C": "O at 1.26, O at 1.27, O at 1.28 Å", "atoms_with_most_spin": [{"atom": "Zr105", "spin": 0.4, "from_the_added_atom_angstrom": 6.4, "bonds": "O at 1.99, O at 2.12, O at 2.13, O at 2.15, O at 2.33, O at 2.33, O at 2.68 Å"}, {"atom": "Zr93", "spin": 0.21, "from_the_added_atom_angstrom": 5.5, "bonds": "O at 2.09, O at 2.10, O at 2.10, O at 2.15, O at 2.24, O at 2.27, O at 2.32 Å"}], "other_minima": [{"uncorrected_energy_over_this_in_hse06_ev": 0.06, "unpaired_electrons": 1}], "unpaired_electrons_tried_in_either_method": [1], "starts": {"HSE06": 2, "r²SCAN": 20}, "largest_force_ev_per_angstrom": 0.025, "relaxed_positions_of_atoms_that_moved_over_0.15_angstrom": {"O1": [8.76, 2.93, 5.78], "O2": [5.92, 5.16, 6.05], "O3": [2.03, 5.98, 4.2], "O6": [0.25, 8.16, 5.85], "O7": [3.21, 10.32, 6.89], "O8": [10.46, 8.81, 10.19], "O9": [8.07, 0.52, 7.82], "O10": [6.52, 2.94, 7.29], "O11": [8.66, 9.52, 11.23], "O13": [4.97, 0.91, 6.9], "O15": [8.4, 6.66, 7.22], "O17": [9.21, 3.93, 8.22], "O20": [4.94, 5.03, 3.2], "O23": [6.6, 9.91, 8.66], "O24": [3.31, 6.98, 6.14], "O25": [8.99, 9.24, 7.63], "O27": [6.02, 10.62, 11.06], "O29": [7.34, 5.18, 9.86], "O30": [5.4, 3.71, 10.9], "O31": [1.96, 4.12, 6.4], "O33": [5.66, 7.74, 7.04], "O35": [10.59, 1.49, 7.01], "O36": [5.5, 6.18, 11.61], "O39": [10.07, 1.69, 9.59], "O40": [2.86, 3.36, 3.4], "O41": [4.08, 10.74, 9.25], "O42": [1.28, 2.63, 8.35], "O43": [1.28, -0.04, 8.72], "O44": [7.02, 10.14, 6.1], "O45": [10.74, 5.39, 5.42], "O47": [3.41, 8.82, 3.87], "O49": [2.2, 6.15, 8.25], "O50": [8.55, 7.67, 10.06], "O51": [2.57, 1.62, 6.35], "O53": [3.92, 3.07, 8.05], "O54": [5.9, 1.66, 9.28], "O59": [3.9, 7.05, 2.02], "O63": [10.59, 7.13, 7.9], "O65": [8.62, 8.12, 5.32], "O66": [7.69, 5.51, 1.81], "O67": [5.92, 7.34, 3.97], "O69": [7.94, 2.3, 10.63], "O70": [1.51, 10.33, 4.54], "O72": [11.17, 2.89, 4.7], "Si75": [9.5, 7.93, 6.8], "Si77": [0.4, 1.24, 8.31], "Si79": [2.77, 10.21, 8.45], "Si81": [5.42, 9.91, 9.73], "Si82": [7.71, 10.25, 7.56], "Si83": [3.62, 0.41, 6.19], "Si86": [2.51, 2.93, 7.29], "Si87": [5.24, 2.15, 7.9], "Zr91": [6.9, 3.67, 5.31], "Zr93": [1.37, 6.19, 6.32], "Zr95": [3.79, 6.93, 4.12], "Zr98": [10.51, 5.34, 0.83], "Zr100": [8.0, 2.29, 8.61], "Zr101": [4.11, 7.16, 8.1], "Zr105": [10.54, 3.77, 6.57], "Zr107": [5.96, 6.54, 1.98], "C108": [9.23, 8.65, 10.48]}}, {"charge": "−2", "unpaired_electrons": 0, "carriers": "on or beside the defect", "lowest_of_the_charges_tried_at_fermi_levels": "above 4.94 eV", "formation_energy_in_r2scan_ev": 12.01, "correction_included_in_hse06_ev": 0.34, "bonds_of_the_added_C": "O at 1.27, O at 1.29, Zr at 2.51 Å", "unpaired_electrons_tried_in_either_method": [0, 2], "starts": {"HSE06": 1, "r²SCAN": 37}, "largest_force_ev_per_angstrom": 0.015, "relaxed_positions_of_atoms_that_moved_over_0.15_angstrom": {"O1": [8.65, 2.7, 6.2], "O2": [6.04, 5.14, 5.72], "O3": [2.53, 5.77, 4.65], "O4": [2.44, 7.22, 10.92], "O5": [11.12, 5.78, 10.43], "O6": [-0.05, 8.22, 5.91], "O7": [2.82, 10.77, 6.96], "O8": [10.28, 8.49, 10.18], "O9": [7.88, 0.41, 7.93], "O10": [6.32, 3.09, 7.26], "O11": [8.34, 8.82, 11.09], "O12": [6.65, 10.52, 3.01], "O13": [4.68, 1.14, 7.02], "O14": [5.85, 8.41, 1.26], "O15": [8.53, 6.34, 6.77], "O17": [8.88, 4.26, 8.23], "O18": [8.44, 4.84, 4.71], "O20": [5.12, 4.74, 2.95], "O21": [10.31, 7.28, 1.28], "O22": [7.73, 3.13, 3.13], "O23": [6.24, 9.83, 8.47], "O24": [2.04, 8.24, 5.15], "O25": [8.63, 8.94, 7.68], "O26": [3.65, 1.15, -0.02], "O27": [6.07, 10.65, 10.97], "O28": [5.4, 2.52, 4.33], "O29": [7.15, 5.36, 10.2], "O30": [5.36, 3.71, 11.21], "O31": [1.13, 4.25, 6.91], "O32": [3.97, 11.51, 4.74], "O33": [4.56, 7.47, 6.33], "O35": [10.66, 1.13, 6.96], "O36": [5.28, 6.22, 11.82], "O37": [3.07, 11.6, 2.39], "O39": [9.93, 1.79, 9.43], "O40": [2.91, 3.26, 3.43], "O41": [3.93, 10.75, 9.31], "O42": [1.45, 2.19, 8.51], "O43": [0.98, -0.3, 8.95], "O44": [6.96, 10.09, 6.02], "O45": [10.87, 5.78, 5.18], "O46": [9.48, 0.96, 0.37], "O47": [3.73, 9.29, 3.47], "O48": [10.07, 4.56, 2.67], "O49": [2.39, 6.35, 7.94], "O50": [6.47, 6.96, 8.04], "O51": [2.43, 2.09, 6.11], "O52": [6.9, 0.8, 1.04], "O55": [10.05, 10.38, 4.91], "O56": [10.35, 1.05, 2.89], "O58": [5.05, 2.3, 1.94], "O59": [3.76, 7.02, 2.26], "O60": [4.85, 8.41, 10.05], "O61": [4.62, 5.57, 9.4], "O63": [10.46, 6.98, 7.86], "O65": [8.41, 8.09, 5.27], "O66": [7.73, 5.64, 2.21], "O67": [5.85, 7.34, 4.01], "O68": [1.49, 4.93, 1.7], "O69": [7.88, 2.37, 10.53], "O70": [1.53, 10.54, 4.32], "O72": [10.87, 3.17, 4.86], "Si74": [2.88, 11.39, 0.79], "Si75": [9.38, 7.84, 6.68], "Si76": [3.05, 10.69, 3.7], "Si77": [0.32, 1.04, 8.3], "Si78": [0.62, 9.15, 4.64], "Si81": [5.28, 9.95, 9.75], "Si82": [7.51, 10.17, 7.53], "Si83": [3.36, 0.77, 6.2], "Si84": [9.45, 2.25, 11.0], "Si85": [8.53, 4.56, 3.1], "Si86": [2.15, 3.09, 7.37], "Si88": [4.47, 3.28, 3.12], "Si89": [5.59, 5.17, 10.63], "Zr90": [8.24, 6.23, 8.86], "Zr91": [6.92, 3.5, 5.28], "Zr93": [1.36, 6.55, 6.18], "Zr94": [6.58, 6.97, 5.94], "Zr95": [3.74, 7.48, 4.24], "Zr96": [7.09, 9.83, 1.0], "Zr97": [1.25, 4.4, 3.6], "Zr98": [10.75, 5.34, 0.8], "Zr100": [7.9, 2.34, 8.46], "Zr101": [4.28, 7.19, 8.36], "Zr103": [3.72, 7.93, 0.42], "Zr105": [9.9, 4.41, 6.33], "Zr106": [6.63, 1.33, 2.93], "Zr107": [5.88, 6.42, 2.16], "C108": [9.07, 8.11, 10.31]}}]}